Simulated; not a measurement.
{"formula": "K2Sr3Br8", "space_group": "C2/m", "property": "relaxed structure and formation energy", "method": {"name": "r²SCAN+rVV10", "program": "dft"}, "notes": ["A learned potential took the relaxation's first steps, and DFT finished it. No distortion of lower symmetry was looked for, except any that an order of spins or orbitals brings, so the crystal may be unstable against one.", "The hull is built from a list of measured and predicted phases of these elements, in the same method. Most of those were relaxed by a learned potential and then loosely by DFT, which in a few left the potential's cell as it was.", "A label such as Sr1 counts that element's sites, in the structure's order.", "The formation energy is relative to bcc K, fcc Sr (ferromagnetic in r²SCAN+rVV10, unlike the real metal; the moments lower that metal by about 8 meV per Sr atom) and solid Br₂.", "Our list of phases has no other structure of this formula, so none was compared.", "The gap of a halide in r²SCAN+rVV10 is typically 25 to 35% too narrow, by our tests."], "values": {"formation_energy_eV_per_atom": -2.241, "energy_above_hull_meV_per_atom": 66, "cohesive_energy_eV_per_atom": 3.74, "band_gap_eV": 5.09, "gap_is_direct": false, "least_direct_gap_eV": 5.14, "density_g_per_cm3": 3.16, "volume_Å3_per_atom": 39.63, "magnetic_order": "none", "dimensions_of_bonding": 3, "is_polar": false, "nearest_neighbours_Å": {"Sr–Br": 3.0, "K–Br": 3.25}, "neighbours": {"K": "6 Br at 3.25 to 3.40 Å [KBr₆ trigonal prism]", "Sr1": "6 Br (4 at 3.02 and 2 at 3.06 Å) [SrBr₆ octahedron, angles 86 to 94°]", "Sr2": "6 Br (2 at 3.00, 2 at 3.03 and 2 at 3.11 Å) [SrBr₆ octahedron, angles 82 to 96°]", "Br1": "3 Sr (1 at 3.06 and 2 at 3.11 Å) and 1 K at 3.40 Å", "Br2": "2 Sr at 3.00 Å and 1 K at 3.25 Å", "Br3": "2 Sr at 3.02 and 3.03 Å and 2 K at 3.26 and 3.35 Å"}, "lowest_mixture_of_other_formulas": [{"formula": "KSr2Br5", "space_group": "P2_1/c", "share_of_atoms": 0.923, "formation_energy_eV_per_atom": -2.334, "structure_is_from": "the Materials Project"}, {"formula": "KBr", "space_group": "Fm-3m", "share_of_atoms": 0.077, "formation_energy_eV_per_atom": -1.979, "structure_is_from": "the Materials Project"}], "energy_above_that_mixture_meV_per_atom": 66}, "structure": {"cell": {"a": 15.925, "b": 9.008, "c": 7.634, "beta": 109.78}, "sites": [["K", "4i", 0.2693, 0, 0.8445], ["Sr", "2a", 0, 0, 0], ["Sr", "4h", 0, 0.2606, 0.5], ["Br", "4i", 0.1087, 0, 0.4165], ["Br", "4i", 0.3823, 0, 0.561], ["Br", "8j", 0.1157, 0.229, 0.9044]], "relaxed_in": "r²SCAN+rVV10", "before_relaxation": {"source": "a calculated one from the Alexandria database", "space_group": "C2/m", "cell": {"a": 16.229, "b": 9.206, "c": 7.813, "beta": 109.59}, "sites": [["K", "4i", 0.2725, 0, 0.8492], ["Sr", "2a", 0, 0, 0], ["Sr", "4h", 0, 0.2588, 0.5], ["Br", "4i", 0.1062, 0, 0.4125], ["Br", "4i", 0.3871, 0, 0.5664], ["Br", "8j", 0.1142, 0.2255, 0.8987]]}}, "notes_on_the_results": {"notes": ["Through its 6 Br, each Sr shares edges with 4 Sr. That count leaves out K.", "The relaxed crystal is itself among the listed phases, one from Alexandria.", "No moments survive from a start with parallel spins.", "The band gap is indirect, from a point near k = (0.17, 0.44, −0.47) to Γ. The least direct gap lies at Γ. Here k is in the reciprocal axes of the conventional cell."], "on_the_method": {"known_error": "On compounds with a large volume per atom in our tests, it missed measured formation enthalpies by 0.06 eV per atom and volumes by 1.7% on average. Its competing phases and elements may have used any of our builds. Put on one zero, their energies agreed within 0.13 meV per atom in nine of ten, but about one magnetic run in fifty ended in another state."}}, "run_times": {"relaxation_and_ground_state": ["The learned potential PET-MAD, first guess at the structure, which DFT may not use (13 atoms): 12 s on 4 vCPUs (Intel Xeon).", "r²SCAN+rVV10 single point (13 atoms, 24 k-points, spin-polarised): 4 s on 16 vCPUs (AMD EPYC).", "r²SCAN+rVV10 relaxation, 2 runs (13 atoms): 6 s (80 k-points, 2 steps) and 9 s (24 k-points, 5 steps) on 16 vCPUs.", "r²SCAN+rVV10 single point with band energies, 2 runs (13 atoms, 24 k-points): 6 s (bands at 65 k-points) and 13 s (bands at 36 k-points) on 16 vCPUs.", "Together these used 11 vCPU-minutes."]}}